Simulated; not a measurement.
{"case": "S in place of Ge or Si at the interface of Ti₅Si₃(0001) on Si₀.₅Ge₀.₅(111)", "method": "The results below are calculated by density functional theory, and not measured. Each follows the name of its functional. The learned potential PET-MAD relaxed 343 starting structures. From its lowest, undistorted sites and displacements of the best, r²SCAN in our DFT code (PAW, 500 eV, Gaussian smearing of 0.1 eV) relaxed 22 to 0.02 eV/Å on a shifted 3×3 k-mesh, and gave the listed sites' values on 6×6. The slab has a dipole correction. Its two ends are held, at the distance that PET-MAD's relaxation or else the clean cell gave, unless r²SCAN's stress across it was over 0.3 GPa and so reset that. HSE06, also in our DFT code, ran on the whole cell at r²SCAN's structures. Its value is its difference from r²SCAN on 4×4, added to r²SCAN's. Taking that on 3×3 instead moves the energies and shifts that are given by up to 0.02 eV. For 4 of HSE06's sites our DFT code warned that a state with a gap or unpaired electrons might lie lower, which wasn't pursued. Band edges are the bulk crystal's in the same functional, placed in the cell by the potential at its atoms. For the lower density, only each region's lowest site, and any undistorted rival of a distorted one, were relaxed again by r²SCAN in a wider cell, with spin where they had it and values on 3×3. The meshes leave a change of under about 0.03 eV between the densities unresolved. A site has spin only where a moment is given. Nothing has spin–orbit coupling.", "check_against_measurements": "This method failed its check against measurements: r²SCAN missed 14 segregation and partition energies at silicides and germanides by 0.46 eV (root mean square), against 0.28 eV for guessing zero, though nearly all of those rest on one study each and about half weren't at equilibrium. Its shifts at the lowest site missed 22 measured changes in the effective barrier, mostly at unknown densities of dopant, by 0.26 eV, against 0.29 eV for guessing no change, and had the right sign for only 11 of the 15 that were 0.1 eV or more. No measurement tested the segregation energy from the semiconductor's interior, which site is lowest, the barriers themselves, or any value in HSE06 or at the lower density.", "numerical_checks": "In 24 cases at contacts, r²SCAN single points in VASP came within 0.08 eV of our DFT code's for one segregation energy each and any shift, and a finer k-mesh moved those by up to 0.04 eV. A longer search found no lower site for that energy but for a form of Se in Si that only a dense sheet can take. A slab thinner by a fifth moved four dopants' energies at one contact by up to 0.07 eV from the semiconductor's interior and 0.13 eV from the metal's.", "limits": "This is one ordered interface at 0 K, with one dopant atom in each cell. It has no steps, dislocations, vacancies, clusters or second phases, which can dominate a real sample, and nothing tests whether so much of the dopant would dissolve.", "interface": "Calculated figures here are r²SCAN's, unless another method is named. Ti₅Si₃ (Mn₅Si₃ type, space group P6_3/mcm, with a = 7.45 and c = 5.11 Å before straining) is laid with its (0001) face on Si₀.₅Ge₀.₅(111), and its [−1 0 1 0] direction along the semiconductor's [1 1 −2]. The semiconductor has r²SCAN's own lattice, and the contact is strained to fit it, by +5.4% both along that direction and across it. That leaves it under a mean tension of 11.2 GPa, which a relaxed film lacks. That stress lowers a dopant's energy inside the contact by about 0.35 eV for each 5 Å³ that it adds, and does the opposite for one that shrinks the crystal. This orientation was picked because it fits a small cell, and needn't be the one in which a real film grows. The SiGe is an ordered stand-in for the random alloy, in which every atom has two Si and two Ge neighbours. The Si₀.₅Ge₀.₅ ends in a plane of 2 Ge and 1 Si (a whole one has 4). The next plane has 3 Ti and 3 Si, and the one over it 2 Ti and 1 Si. At the interface, 1 Si lies off the contact's own sites, and is counted with it. The bonds from the semiconductor to the contact, up to 1.2 times the sum of the covalent radii, are 7 Ge–Ti of 2.62 to 3.10 Å, 5 Si–Ti of 2.62 to 2.94 Å, 3 Ge–Si of 2.55 to 2.77 Å and 1 Si–Si of 2.38 Å. The slab has 30 Å of the semiconductor under 15 Å of the contact. The contact's far face is held on the strained crystal's sites, and is bare. The clean slab is calculated without spin, though r²SCAN would give the contact moments of up to 0.6 μB an atom. Hydrogen closes every bond of the semiconductor's far face. The learned potential PET-MAD searched over where each crystal ends and how the two lie, with single atoms of Ti and Si added or removed, and r²SCAN relaxed 9 of its lowest structures. The lowest that stayed abrupt was taken. Short anneals with that potential then found no lower arrangement of the same atoms. The search may have missed a lower structure, and kept only abrupt ones, so any mixing or further reaction of the two crystals is left out. The structure wasn't compared with a measured one.", "definitions": "The segregation energy is that of the cell with S on the lowest site found at the interface, less that with it on the lowest found in one side's interior, both in place of Ge or Si. It is negative where the dopant prefers the interface, which reaches from about 4.2 Å under the boundary to 4.1 Å over it. The boundary is the height at which Si₀.₅Ge₀.₅, below, meets Ti₅Si₃. The energies in sites count from that lowest site at the interface. Every cell is neutral and has one dopant, so in an interior too the dopants form a sheet. Its carriers can pass to the other side, 1 to 2 nm away, so that reference isn't a bulk crystal's at a set Fermi level. The shift is the doped cell's barrier for electrons less the clean cell's, from the electrostatic potential at the deep atoms of each side, so that it includes any band bending in the first 1 to 2 nm. The barrier for holes changes by as much the other way. A barrier lies between the Fermi level and a band edge of bulk Si₀.₅Ge₀.₅, and is negative where the Fermi level is in that band. S was also tried in place of Ti or as an interstitial, with DFT only where the potential put that near the lowest. Sites that replace different atoms are compared at the chemical potentials that the crystals Si, Ge and Ti₅Si₃ set.", "warnings": ["In r²SCAN the fit leaves Ti₅Si₃ under a mean tension of 11.2 GPa, which can move a misfitting dopant's energy there by tenths of an eV from a relaxed film's.", "Some of these results are doubtful; see the notes after them."], "dopant_density_in_1e14_per_cm2": 1.88, "segregation_energy_eV": {"from the interior of Si₀.₅Ge₀.₅": {"r2SCAN": -3.49, "HSE06": -3.45}, "from the interior of Ti₅Si₃": {"r2SCAN": -1.55, "HSE06": -1.58}}, "electron_barrier_shift_eV": {"r2SCAN": -0.03, "HSE06": -0.05}, "lowest_site_at_the_interface": {"relaxed_in": "r2SCAN", "place": "the second atomic layer of Ti₅Si₃", "sort": "in place of Si", "height_over_the_boundary_A": 2.1, "neighbours": "6 Ti at 2.39 to 2.52 Å", "replaces_atom": 105}, "partition_energy_eV": {"inside Ti₅Si₃ less inside Si₀.₅Ge₀.₅": {"r2SCAN": -1.93, "HSE06": -1.87}}, "barriers_eV": {"r2SCAN": {"clean": {"for electrons": 0.47, "for holes": 0.13}, "doped": {"for electrons": 0.44, "for holes": 0.16}}, "HSE06": {"clean": {"for electrons": 0.62, "for holes": 0.3}, "doped": {"for electrons": 0.57, "for holes": 0.35}}}, "at_a_lower_density_in_r2SCAN": {"dopant_density_in_1e14_per_cm2": 0.63, "segregation_energy_eV": {"from the interior of Si₀.₅Ge₀.₅": -3.65, "from the interior of Ti₅Si₃": -1.52}, "electron_barrier_shift_eV": -0.01, "neighbours_at_the_interface": "6 Ti at 2.39 to 2.53 Å"}, "over_all_sorts_of_site_in_r2SCAN": {"lowest_sort": {"at the interface": "in place of Si", "inside Si₀.₅Ge₀.₅": "as an interstitial", "inside Ti₅Si₃": "as an interstitial"}, "segregation_energy_eV": {"from the interior of Si₀.₅Ge₀.₅": -3.26, "from the interior of Ti₅Si₃": 1.69}, "electron_barrier_shift_eV": -0.03}, "sites": [{"relaxed_in": "r2SCAN", "place": "the interior of Si₀.₅Ge₀.₅", "sort": "in place of Ge", "height_over_the_boundary_A": -16.7, "neighbours": "2 Si at 2.41 to 2.44 Å and 2 Ge at 2.43 to 2.72 Å", "replaces_atom": 34, "counts_as_the_interface": false, "energy_eV": {"r2SCAN": 3.49, "HSE06": 3.45}, "raises_the_upper_ends_levels_against_the_lowers_by_eV": {"r2SCAN": 0.5}}, {"relaxed_in": "r2SCAN", "place": "the interior of Si₀.₅Ge₀.₅", "sort": "as an interstitial", "height_over_the_boundary_A": -15.5, "neighbours": "2 Si at 2.10 to 2.11 Å", "counts_as_the_interface": false, "energy_eV": {"r2SCAN": 3.26}}, {"relaxed_in": "r2SCAN", "place": "the third atomic layer of Si₀.₅Ge₀.₅", "sort": "in place of Ge", "height_over_the_boundary_A": -4.1, "neighbours": "2 Si at 2.31 to 2.34 Å and 1 Ge at 2.53 Å", "replaces_atom": 77, "counts_as_the_interface": true, "energy_eV": {"r2SCAN": 2.2, "HSE06": 2.12}, "electron_barrier_shift_eV": {"r2SCAN": -0.35, "HSE06": -0.45}}, {"relaxed_in": "r2SCAN", "place": "the first atomic layer of Si₀.₅Ge₀.₅", "sort": "in place of Ge", "height_over_the_boundary_A": -0.8, "neighbours": "1 Si at 2.34 Å and 2 Ti at 2.39 to 2.48 Å", "replaces_atom": 81, "an_atom_beside_it_bonds_to_one_beside_its_copy_in_the_next_cell": true, "largest_move_of_another_atom_A": 0.8, "counts_as_the_interface": true, "energy_eV": {"r2SCAN": 1.09}, "electron_barrier_shift_eV": {"r2SCAN": null}}, {"relaxed_in": "r2SCAN", "place": "the first atomic layer of Ti₅Si₃", "sort": "in place of Si", "height_over_the_boundary_A": 1.3, "neighbours": "6 Ti at 2.42 to 2.78 Å", "replaces_atom": 93, "counts_as_the_interface": true, "energy_eV": {"r2SCAN": 0.84}, "electron_barrier_shift_eV": {"r2SCAN": 0.05}}, {"relaxed_in": "r2SCAN", "place": "the second atomic layer of Ti₅Si₃", "sort": "in place of Si", "height_over_the_boundary_A": 2.1, "neighbours": "6 Ti at 2.39 to 2.52 Å", "replaces_atom": 105, "counts_as_the_interface": true, "energy_eV": {"r2SCAN": 0.0, "HSE06": 0.0}, "electron_barrier_shift_eV": {"r2SCAN": -0.03, "HSE06": -0.05}}, {"relaxed_in": "r2SCAN", "place": "the interior of Ti₅Si₃", "sort": "as an interstitial", "height_over_the_boundary_A": 7.2, "neighbours": "6 Ti at 2.41 to 2.43 Å", "counts_as_the_interface": false, "energy_eV": {"r2SCAN": -1.69}}, {"relaxed_in": "r2SCAN", "place": "the interior of Ti₅Si₃", "sort": "in place of Si", "height_over_the_boundary_A": 8.5, "neighbours": "9 Ti at 2.62 to 3.00 Å", "replaces_atom": 113, "counts_as_the_interface": false, "energy_eV": {"r2SCAN": 1.55, "HSE06": 1.58}}, {"relaxed_in": "r2SCAN", "place": "the interior of Ti₅Si₃", "sort": "as an interstitial", "height_over_the_boundary_A": 9.7, "neighbours": "6 Ti at 2.41 to 2.42 Å", "counts_as_the_interface": false, "energy_eV": {"r2SCAN": -1.62}}], "change_in_an_electrons_potential_energy": {"about": "In r²SCAN, with the dopant on that lowest site: the median over the other atoms in slices of 4 Å, against the deep atoms of Si₀.₅Ge₀.₅.", "height_over_the_boundary_A": [-30, -27, -23, -18, -14, -11, -6, -2, 2, 6, 10, 14], "eV": [0.0, 0.0, 0.0, 0.0, 0.0, 0.0, 0.0, 0.0, -0.02, 0.04, 0.04, 0.03]}, "why_null": ["For a shift in sites: a site's form may exist only in a dense sheet, and no wider cell bore it out."], "structures": {"about": "Cartesian positions in Å, both relaxed in r²SCAN. The doped one has the lowest site at the interface, and began from PET-MAD's relaxed structure. Atoms count from 1.", "cell": [[3.9236, 6.7959, 0.0], [-7.8472, 0.0, 0.0], [0.0, 0.0, 60.7639]], "boundary_z": 38.28, "held_atoms": [1, 2, 3, 4, 13, 14, 15, 16, 25, 26, 27, 28, 131, 132, 133, 134, 135, 136, 137, 138], "clean": ["Si -3.925 4.602 8.063", "Ge -1.963 3.435 8.769", "Ge -1.963 1.110 8.037", "Si -0.001 0.017 8.863", "Si 0.001 0.054 11.219", "Ge -1.961 5.701 11.991", "Ge -1.964 3.386 11.210", "Si -0.003 2.272 12.037", "Si 0.000 2.311 14.403", "Ge -5.886 1.172 15.193", "Ge -1.965 5.651 14.429", "Si -0.003 4.526 15.238", "Si -0.001 4.602 8.062", "Ge 1.960 3.435 8.769", "Ge -5.887 1.110 8.037", "Si -3.925 0.017 8.862", "Si -3.923 0.054 11.218", "Ge 1.962 5.701 11.991", "Ge -5.888 3.386 11.210", "Si -3.927 2.272 12.035", "Si -3.924 2.310 14.402", "Ge -1.963 1.172 15.194", "Ge 1.958 5.651 14.429", "Si -3.927 4.526 15.235", "H -3.925 4.667 6.569", "H -1.963 1.046 6.500", "H -0.001 4.667 6.569", "H -5.888 1.046 6.500", "Si -0.001 4.568 17.606", "Ge 1.962 3.433 18.399", "Ge -5.889 1.119 17.632", "Si -0.004 6.786 18.439", "Si -3.925 0.032 20.810", "Ge 1.962 5.694 21.603", "Ge -5.888 3.380 20.836", "Si -3.928 2.251 21.643", "Si -3.925 2.294 24.014", "Ge -1.960 1.160 24.802", "Ge 1.960 5.640 24.041", "Si -3.930 4.511 24.857", "Si -3.928 4.553 27.234", "Ge -1.956 3.418 28.010", "Ge -1.960 1.107 27.238", "Si -3.928 6.778 28.063", "Si 0.001 0.027 30.443", "Ge -1.943 5.681 31.192", "Ge -1.951 3.361 30.449", "Si -0.014 2.236 31.330", "Si -3.924 4.567 17.602", "Ge -1.964 3.433 18.399", "Ge -1.966 1.119 17.632", "Si -3.928 6.785 18.433", "Si -0.001 0.031 20.802", "Ge -1.966 5.693 21.603", "Ge -1.967 3.380 20.836", "Si -0.005 2.250 21.631", "Si -0.002 2.292 23.998", "Ge -5.892 1.159 24.799", "Ge -1.970 5.639 24.042", "Si -0.005 4.508 24.833", "Si -0.001 4.550 27.199", "Ge 1.948 3.412 28.014", "Ge -5.897 1.105 27.233", "Si -0.007 6.773 28.014", "Si -3.925 0.025 30.373", "Ge 1.943 5.676 31.170", "Ge -5.909 3.349 30.455", "Si -3.924 2.236 31.218", "Si -0.021 2.264 33.738", "Ge -5.853 1.143 34.424", "Ge -1.909 5.637 33.627", "Si 0.007 4.500 34.562", "Si 0.105 4.795 36.967", "Ge -5.733 3.351 37.549", "Ge -5.653 0.936 36.883", "Si -3.915 2.264 33.576", "Ge -2.017 1.100 34.472", "Ge 1.905 5.627 33.595", "Si -3.932 4.529 34.270", "Si -3.913 4.677 36.593", "Ge -1.986 3.378 37.223", "Ge -2.347 0.851 36.961", "Si -0.076 0.141 37.522", "Ti -5.255 2.636 40.262", "Ti -1.227 0.363 40.229", "Ti -0.185 6.680 38.833", "Ti -3.491 4.781 39.179", "Ti -2.377 6.594 41.858", "Ti -2.340 3.151 41.785", "Ti 0.672 4.854 41.817", "Si -6.628 0.625 39.458", "Si -2.849 2.185 39.390", "Si 1.766 4.957 39.509", "Si 0.238 2.172 41.691", "Si -3.673 0.791 41.615", "Si -4.486 4.864 41.666", "Ti -1.328 0.348 42.931", "Ti -5.258 2.598 42.937", "Ti -0.344 3.162 44.219", "Ti -0.332 6.615 44.209", "Ti -3.324 4.878 44.217", "Si -6.806 0.755 44.251", "Si -2.872 2.215 44.225", "Si 1.743 4.875 44.243", "Si -1.313 4.951 40.336", "Ti -0.216 3.097 39.137", "Ti -5.260 2.613 45.488", "Ti -1.337 0.346 45.482", "Ti -2.333 6.601 46.741", "Ti -2.334 3.150 46.738", "Ti 0.657 4.875 46.744", "Si 0.196 2.221 46.737", "Si -3.729 0.731 46.738", "Si -4.404 4.877 46.739", "Ti -1.334 0.346 47.997", "Ti -5.255 2.608 50.495", "Ti -5.261 2.609 47.998", "Ti -1.335 0.343 50.497", "Ti -0.341 3.158 49.259", "Ti -0.341 6.595 49.258", "Ti -3.322 4.875 49.257", "Ti -2.324 6.590 51.761", "Ti -2.325 3.153 51.758", "Ti 0.651 4.871 51.759", "Si -6.793 0.735 49.250", "Si -2.866 2.221 49.243", "Si 1.731 4.875 49.248", "Si 0.204 2.212 51.788", "Si -3.722 0.736 51.789", "Si -4.403 4.874 51.788", "Ti -1.332 0.343 53.008", "Ti -5.255 2.608 53.008", "Ti -0.336 3.149 54.264", "Ti -0.336 6.598 54.264", "Ti -3.323 4.874 54.264", "Si -6.786 0.730 54.264", "Si -2.863 2.222 54.264", "Si 1.730 4.874 54.264"], "doped": ["Si -3.925 4.602 8.124", "Ge -1.963 3.435 8.831", "Ge -1.963 1.110 8.099", "Si -0.001 0.017 8.925", "Si -0.003 0.053 11.281", "Ge -1.966 5.699 12.053", "Ge -1.969 3.384 11.271", "Si -0.008 2.270 12.098", "Si -0.009 2.307 14.465", "Ge -5.895 1.168 15.255", "Ge -1.973 5.647 14.491", "Si -0.013 4.522 15.299", "Si -0.001 4.602 8.124", "Ge 1.960 3.435 8.831", "Ge -5.887 1.110 8.099", "Si -3.925 0.017 8.924", "Si -3.927 0.052 11.280", "Ge 1.957 5.699 12.053", "Ge -5.893 3.384 11.271", "Si -3.932 2.270 12.097", "Si -3.932 2.307 14.463", "Ge -1.972 1.168 15.255", "Ge 1.950 5.647 14.491", "Si -3.937 4.522 15.297", "H -3.925 4.667 6.631", "H -1.963 1.046 6.562", "H -0.001 4.667 6.630", "H -5.888 1.046 6.562", "Si -0.013 4.562 17.668", "Ge 1.948 3.427 18.461", "Ge -5.902 1.113 17.694", "Si -0.018 6.780 18.500", "Si -3.942 0.024 20.872", "Ge 1.944 5.685 21.665", "Ge -5.906 3.372 20.898", "Si -3.946 2.243 21.704", "Si -3.947 2.284 24.076", "Ge -1.982 1.149 24.862", "Ge 1.938 5.629 24.103", "Si -3.952 4.500 24.920", "Si -3.954 4.539 27.298", "Ge -1.982 3.403 28.074", "Ge -1.986 1.094 27.298", "Si -3.955 6.765 28.125", "Si -0.031 0.013 30.505", "Ge -1.974 5.665 31.245", "Ge -1.982 3.342 30.513", "Si -0.044 2.219 31.399", "Si -3.937 4.561 17.664", "Ge -1.977 3.427 18.460", "Ge -1.979 1.113 17.694", "Si -3.942 6.779 18.495", "Si -0.019 0.023 20.863", "Ge -1.984 5.685 21.665", "Ge -1.985 3.372 20.897", "Si -0.023 2.241 21.693", "Si -0.023 2.282 24.059", "Ge -5.914 1.148 24.860", "Ge -1.992 5.628 24.103", "Si -0.028 4.498 24.894", "Si -0.028 4.538 27.261", "Ge 1.921 3.399 28.075", "Ge -5.923 1.092 27.295", "Si -0.033 6.761 28.075", "Si -3.955 0.011 30.433", "Ge 1.911 5.661 31.232", "Ge -5.942 3.335 30.516", "Si -3.960 2.222 31.280", "Si -0.058 2.244 33.811", "Ge -5.888 1.117 34.491", "Ge -1.945 5.621 33.677", "Si -0.033 4.488 34.618", "Si 0.071 4.795 37.021", "Ge -5.775 3.331 37.568", "Ge -5.685 0.892 36.952", "Si -3.957 2.254 33.638", "Ge -2.065 1.085 34.531", "Ge 1.871 5.610 33.658", "Si -3.963 4.518 34.336", "Si -3.941 4.648 36.659", "Ge -2.007 3.346 37.275", "Ge -2.389 0.803 37.015", "Si -0.120 0.123 37.590", "Ti -5.224 2.672 40.298", "Ti -1.250 0.380 40.283", "Ti -0.236 6.632 38.927", "Ti -3.431 4.812 39.239", "Ti -2.335 6.572 41.814", "Ti -2.322 3.169 41.788", "Ti 0.642 4.859 41.808", "Si -6.736 0.824 39.503", "Si -2.888 2.131 39.392", "Si 1.832 4.967 39.527", "Si 0.270 2.150 41.721", "Si -3.652 0.826 41.671", "Si -4.502 4.884 41.706", "Ti -1.318 0.356 42.950", "Ti -5.243 2.614 42.952", "Ti -0.335 3.166 44.217", "Ti -0.328 6.612 44.211", "Ti -3.305 4.880 44.218", "Si -6.789 0.757 44.230", "Si -2.864 2.215 44.227", "Si 1.754 4.881 44.233", "S -1.324 4.902 40.403", "Ti -0.221 3.158 39.203", "Ti -5.252 2.616 45.491", "Ti -1.321 0.347 45.485", "Ti -2.326 6.607 46.739", "Ti -2.327 3.151 46.737", "Ti 0.669 4.878 46.742", "Si 0.203 2.226 46.737", "Si -3.721 0.733 46.738", "Si -4.392 4.879 46.738", "Ti -1.326 0.348 47.999", "Ti -5.250 2.609 50.495", "Ti -5.253 2.612 48.001", "Ti -1.331 0.345 50.496", "Ti -0.334 3.157 49.257", "Ti -0.335 6.598 49.256", "Ti -3.319 4.875 49.256", "Ti -2.321 6.591 51.762", "Ti -2.322 3.155 51.759", "Ti 0.654 4.871 51.759", "Si -6.786 0.736 49.249", "Si -2.859 2.224 49.242", "Si 1.736 4.877 49.248", "Si 0.206 2.212 51.788", "Si -3.720 0.735 51.789", "Si -4.400 4.875 51.788", "Ti -1.332 0.343 53.008", "Ti -5.255 2.608 53.008", "Ti -0.336 3.149 54.264", "Ti -0.336 6.598 54.264", "Ti -3.323 4.874 54.264", "Si -6.786 0.730 54.264", "Si -2.863 2.222 54.264", "Si 1.730 4.874 54.264"]}, "notes_on_the_results": {"warnings": ["A form of the main sites' sort that r²SCAN puts up to 0.3 eV lower was set aside, in which an atom beside S bonds to one beside its copy in the next cell. Where such forms were tried in a wider cell of bulk-like Si, they didn't survive.", "Inside Si₀.₅Ge₀.₅, r²SCAN puts S 0.23 eV lower as an interstitial, so the main value from there isn't counted from its lowest site.", "In r²SCAN the segregation energy from Si₀.₅Ge₀.₅ changes by −0.16 eV at the lower density, so the main value isn't a lone dopant's.", "Inside Ti₅Si₃, r²SCAN puts S 3.24 eV lower as an interstitial, so the main value from there isn't counted from its lowest site.", "In r²SCAN S lies lower inside Ti₅Si₃ than on any site that was found at the interface."]}, "run_times": ["r²SCAN relaxation in our DFT code, 26 runs (138 to 139 atoms): 249 to 950 s each on 16 vCPUs (AMD EPYC).", "search of the dopant's sites with the learned potential PET-MAD (138 atoms): 637 s on 16 vCPUs (AMD EPYC).", "r²SCAN single point in our DFT code, 26 runs (2 to 139 atoms): 5 to 578 s each on 16 vCPUs (AMD EPYC).", "HSE06 single point in our DFT code, 5 runs (138 atoms): 444 to 653 s each on 60 vCPUs (AMD EPYC, Intel Xeon).", "HSE06 single point in our DFT code, 5 runs (138 atoms): 329 to 426 s each on 32 vCPUs (AMD EPYC).", "HSE06 single point in our DFT code, 2 runs (2 atoms): 6 to 7 s each on 16 vCPUs (AMD EPYC).", "r²SCAN relaxation in our DFT code, 3 runs (414 atoms): 837 to 1,085 s each on 32 vCPUs (AMD EPYC).", "r²SCAN single point in our DFT code, 4 runs (414 atoms): 380 to 606 s each on 60 vCPUs (AMD EPYC, Intel Xeon).", "run in our DFT code that needed a larger machine (414 atoms): 1,043 s on 32 vCPUs (AMD EPYC).", "r²SCAN relaxation in our DFT code (414 atoms): 705 s on 60 vCPUs (AMD EPYC).", "r²SCAN band edges of a bulk crystal in our DFT code, 2 runs (4 atoms): 8 to 9 s each on 16 vCPUs (AMD EPYC).", "HSE06 band edges of a bulk crystal in our DFT code (4 atoms): 20 s on 16 vCPUs (AMD EPYC)."]}